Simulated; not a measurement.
{"formula": "C10H8Cl2Cu2N2", "space_group": "P2_1/c", "property": "effective masses", "method": {"name": "r²SCAN+rVV10 without spin–orbit coupling or phonons, as the bare bands' conductivity masses, averaged over each edge's carriers at 300 K", "program": "The DFT code and BoltzTraP2 26.3.1"}, "notes": ["The layers lie in the ab plane.", "A carrier's mass is the harmonic mean over directions.", "The distance to the next band is the least at one k-point, among the states within 0.1 eV of the edge.", "A density-of-states mass gives the effective density of states at 300 K, and can lie under the conductivity mass where a band isn't parabolic.", "Spin–orbit coupling splits a degenerate valence top, and can make the holes' density-of-states mass lighter.", "Values are capped at 50 mₑ. A heavier mass is only rough, and the interpolation's noise can make it far too light.", "Coordinates of k are in the reciprocal axes of the conventional cell.", "The remaining notes are on the crystal's structure and ground state.", "r²SCAN binds monovalent Cu in halides too weakly against divalent Cu and the metal, by 0.3 to 0.5 eV for each Cu atom in our tests against measurement. So it makes the real CuCl, CuBr and CuI unstable, and halides with less Cu too stable.", "r²SCAN+rVV10 puts Cu's and Ag's filled d levels too high, so such a compound's gap is typically 0.6 to 1.1 eV too narrow, and can close."], "caution": "Some of these results are doubtful; see the notes after them.", "structure": {"cell": {"a": 3.661, "b": 12.656, "c": 11.197, "beta": 91.35}, "sites": [["N", "4e", 0.1197, 0.2223, 0.472], ["H", "4e", 0.139, 0.7358, 0.193], ["H", "4e", 0.2306, 0.5731, 0.6822], ["H", "4e", 0.2847, 0.0829, 0.1689], ["H", "4e", 0.3591, 0.2261, 0.6404], ["Cu", "4e", 0.2076, 0.0731, 0.4489], ["C", "4e", 0.0228, 0.0575, 0.9946], ["C", "4e", 0.0453, 0.7203, 0.6149], ["C", "4e", 0.0965, 0.6125, 0.6076], ["C", "4e", 0.1862, 0.1181, 0.0861], ["C", "4e", 0.2299, 0.2256, 0.0713], ["Cl", "4e", 0.3137, 0.4995, 0.15]], "relaxed_in": "r²SCAN+rVV10", "starting_structure": "a measured one from the Crystallography Open Database"}, "values": {"electron_mass_mₑ": 5.5, "electron_masses_by_direction_mₑ": {"at 23° from [10−1]": 4.6, "along b": 5.4, "at 31° from [101]": 7.0}, "electron_mass_within_layers_mₑ": 5.5, "electron_density_of_states_mass_mₑ": 4.4, "effective_density_of_conduction_states_at_300_K_per_cm3": 2.3e+20, "conduction_bottom_at": "zone-boundary point k = (0.5, 0, 0)", "distance_to_the_next_conduction_band_eV": 0.0, "hole_mass_mₑ": 16, "hole_masses_by_direction_mₑ": {"along a": 6.0, "along b": 49, "along c": "over 50"}, "hole_mass_within_layers_mₑ": 11, "hole_density_of_states_mass_mₑ": 13, "effective_density_of_valence_states_at_300_K_per_cm3": 1.1e+21, "valence_top_at": "zone-boundary point k = (0, 0.5, 0)", "distance_to_the_next_valence_band_eV": 0.0}, "ground_state": {"method": "r²SCAN+rVV10", "program": "dft", "energy_above_hull_meV_per_atom": 248, "magnetic_order": "none"}, "notes_on_the_results": {"notes": ["Holes, whose edge lies at the zone-boundary point k = (0, 0.5, 0): 5.98 mₑ along a, 49.0 along b and 430 along c, with a harmonic mean of 15.8. Within the layers the mass runs from 5.98 mₑ along a to 49.0 along b, with a harmonic mean of 10.7. Their density-of-states mass, with all bands and valleys, is 12.5 mₑ. Two bands meet at the edge, to within 5 meV.", "HSE06 puts the valence top at zone-boundary point k = (0, 0.5, 0.5), so the holes' masses may differ from these.", "The gap of these bands, 0.87 eV, is well under HSE06's with spin–orbit coupling, 1.92, so their edges may be other states than the real ones, or have other shapes."], "on_the_method": {"known_error": "We have no test on bands as narrow as its electrons' and holes', whose masses depend strongly on the functional, and whose real carriers often hop as small polarons."}}, "run_times": {"this_property": ["r²SCAN+rVV10 single point with band energies, 6 runs (48 atoms, 48 k-points): from 8 s (bands at 1 k-point) to 85 s (bands at 320 k-points) on 16 vCPUs (AMD EPYC), summing to 4.7 min.", "BoltzTraP2, band interpolation and Boltzmann transport (48 atoms, 10 bands, 286 irreducible k-points): 3 s on 4 vCPUs (AMD EPYC).", "Together these used 75 vCPU-minutes."]}}